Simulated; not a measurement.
{"formula": "Th2Fe17H3", "space_group": "R-3m", "property": "orbital make-up of the electronic states", "method": {"name": "r²SCAN, with Löwdin's projections of the states", "program": "our DFT code", "known_error": "In our tests on 61 crystals, our DFT code and VASP agreed within 0.05 eV on a centre and 1 point on a share nine times in ten, but another choice of orbitals often changes a share by 10 to 60% of itself, and typically moves a centre by 0.1 eV, or by 0.3 for an early metal's d and 0.7 for a metal's p."}, "notes": ["Our DFT code projects the states on free atoms' orbitals, made orthogonal by Löwdin's method, and our own script averages over energy, so counts and shares are approximate.", "A shell's centre is the mean energy of the middle 80% of its filled states, over all its element's atoms, and its marks are the means around their 10% and 90% points. Its count includes its share of the bonds, so a formally empty shell has one too.", "Energies are from the Fermi level, and states are counted down to −12 eV, or −17 for Th 6d. A shell may have gaps between its marks, so its centre is a mean and needn't be a level. Weight in a distant band can pull a mark far out, and the centre too.", "Densities of states are of both spins, and are converged to about 5%, except beside narrow peaks and in dips. Those at the Fermi level are averaged over about 0.1 eV, so beside a steep edge they take in its tail.", "The rest of the states lies in shells that aren't named, such as most elements' outer s, or in no orbital, as between the atoms. Most metals' empty p shells aren't projected on, so their neighbours' counts and shares take in part of that weight.", "The d shell of Th is wide enough to take in part of the neighbours' states, so its weight in the filled states and at the Fermi level can be too high.", "The f shell of Th is empty in the free atom, so its count is mixed in from other states, and its weight in the filled states and at the Fermi level depends much on the projection.", "These states are calculated without spin–orbit coupling, which would split Th 5f and Th 6d.", "The remaining notes are on the crystal's structure and ground state.", "r²SCAN can give a metal moments that are too large, or that the real one lacks, and can choose the wrong order.", "r²SCAN puts the magnetic metals Cr, Fe and Co too low in energy beside many of their compounds, so this crystal's energy above the hull may be too high."], "structure": {"cell": {"a": 8.692, "c": 12.502}, "sites": [["Th", "6c", 0, 0, 0.3417], ["Fe", "6c", 0, 0, 0.0959], ["Fe", "9d", 0.5, 0, 0.5], ["Fe", "18f", 0.2811, 0, 0], ["Fe", "18h", 0.165, 0.835, 0.1744], ["H", "9e", 0.5, 0, 0]], "relaxed_in": "r²SCAN", "starting_structure": "a calculated one from the Materials Project"}, "values": {"filled_shells": {"Th 6d": {"electrons_per_atom": 3.2, "centre_eV": -2.78, "lower_mark_eV": -6.4, "upper_mark_eV": -0.6}, "Th 5f": {"electrons_per_atom": 0.6, "centre_eV": -1.67, "lower_mark_eV": -4.4, "upper_mark_eV": -0.2}, "Fe 3d": {"electrons_per_atom": 6.7, "centre_eV": -2.48, "lower_mark_eV": -4.4, "upper_mark_eV": -0.8}, "H 1s": {"electrons_per_atom": 1.2, "centre_eV": -6.66, "lower_mark_eV": -8.2, "upper_mark_eV": -2.3}}, "states_at_the_fermi_level_per_eV_per_atom": 0.52, "mean_states_per_eV_per_atom_in_ranges_from_the_fermi_level": {"−1.5 to 0 eV": 1.13, "−0.3 to 0 eV": 0.74, "0 to 0.3 eV": 0.39, "0 to 1.5 eV": 0.67}, "shares_at_the_fermi_level_percent": {"Fe 3d": 66, "Th 6d": 7, "Th 5f": 5, "H 1s": 2, "the rest": 21}, "states_at_the_fermi_level_per_eV_per_atom_of_its_element": {"Th 6d": 0.4, "Th 5f": 0.27, "Fe 3d": 0.44, "H 1s": 0.064}}, "ground_state": {"method": "r²SCAN", "program": "our DFT code", "energy_above_hull_meV_per_atom": 77, "magnetic_order": "ferromagnetic"}, "notes_on_the_results": {"notes": ["Within 1.5 eV of the Fermi level the density of states, per eV and atom and averaged over about 0.1 eV, is highest (1.62) at −1.45 eV. Within 1.5 eV of the Fermi level it is lowest (0.35) at +0.20 eV."]}, "run_times": {"this_property": ["Our DFT code, r²SCAN single point with density of states (22 atoms, 6×6×6 k-mesh, 10×10×10 k-mesh for the density of states, spin-polarised): 80 s on 16 vCPUs (AMD EPYC)."]}}